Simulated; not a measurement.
{"material": "amorphous SiO₂/largely crystalline HfO₂ with an oxide layer of 75% Tb and 25% Y", "family": "dipole layers between amorphous silica and largely crystalline hafnia", "design": {"dopant": "Tb", "codopant": "Y", "share": 25}, "added_cations_1e14_per_cm2": {"Tb": 5.44, "Y": 1.81}, "method": "Learned potentials made this structure. NEP89 quenched the two films, and PET-MAD relaxed them, and then, with every mass set to 25 u, melted the middle of the stack at 5000 K, held it at 3200 K for 4.5 ps, cooled it to 1400 K in 9 ps and then to 100 K, and relaxed it. r²SCAN in our DFT code at 500 eV (PAW, Γ point, dipole correction) then relaxed it for up to 12 steps, towards 0.12 eV/Å. Atoms tagged 0 stayed where the potentials put them, and those tagged 2 moved as one body. The undoped stacks' and crystalline oxides' values were calculated beforehand in our DFT code, with the same PAW files. A threshold shift is the vacuum step of a blank, which is the same stack with a layer of HfO₂, less this stack's. The learned potential is poor for open 4f shells, so it melted Y in place of Tb, and only the DFT relaxation tells the two apart. There Tb is trivalent, with its 4f electrons held in the core, so their levels are left out of the gap.", "check_against_measurements": "This method missed its check: for six elements, differences between mean shifts were 0.32 V off, where 0.25 was allowed and predicting no change gives 0.44. That supports a large change's direction, and not its size. The other quantities are unchecked. No measured shift was compared for Tb. Measured with Y alone, in other stacks: −0.14 V for 0.1 nm of its oxide, and −0.22 V for 0.7 nm (Zheng et al., IEEE Transactions on Electron Devices, 2022).", "limits": "There is no silicon channel, gate metal or fixed charge, and the layer was put at the interface by hand. The potentials have no explicit long-range electrostatics. PET-MAD's energies favour large dipoles more than r²SCAN's do, so it probably exaggerates differences between layers. The slab's free faces can set its gap. The melt's height is fixed by an assumed volume for each oxide, which the added thickness mostly repeats.", "note": "This is one small glass. Its step scatters from glass to glass by 0.6 to 1.2 V, depending on the layer, so only the mean of many is a prediction. A state's shares are as our DFT code divides it among the atoms, and another division would give other shares.", "caution": "Some of these results are doubtful; see the notes after them.", "zero_of_the_shifts": "The blank only adds HfO₂ to HfO₂, which should shift nothing, yet its vacuum step lies 0.26 ± 0.05 V from that of the stack with no layer, for an unknown cause. So the zero of these shifts is unsure by about that much, and those from the blank were mostly more negative than the measured ones.", "threshold_shift_of_all_cells_V": {"mean": -0.45, "standard_error": 0.07, "cells": 126, "mean_from_the_stack_with_no_layer": -0.193}, "r2SCAN": {"vacuum_step_hafnia_less_silica_eV": -1.26, "slab_gap_eV": 4.058, "highest_filled_state_shares": {"O": 0.95, "Si": 0.02, "Hf": 0.02, "Tb": 0.02, "Y": 0.0}, "lowest_empty_state_shares": {"O": 0.39, "Si": 0.0, "Hf": 0.61, "Tb": 0.0, "Y": 0.0}, "threshold_shift_V": 0.253, "largest_force_left_eV_per_angstrom": 0.491, "dopants": {"Tb": {"effective_coordination_number": 5.2, "oxygen_bond_angstrom": 2.29, "share_of_its_oxygens_on_Si": 0.41, "share_of_its_oxygens_on_Hf": 0.7}, "Y": {"effective_coordination_number": 6.22, "oxygen_bond_angstrom": 2.343, "share_of_its_oxygens_on_Si": 0.0, "share_of_its_oxygens_on_Hf": 0.92}}, "Si_O_Si_bridges": 43, "oxygens_on_one_Si": 10, "O_O_bonds": 0}, "structure_from_the_learned_potentials": {"cell_angstrom": [10.5, 10.5, 29.0], "elements": "O Si O Si O O O O O O Si O Si O O O O Si O Si O O O Si O O Si O O O O Si Si Si O O Si O Si O O O O O O O Si Si Si O Si O Si Si O Si O O O O Si O Si Si O O O O O O Si O O Hf O O Hf Hf Hf Hf O Hf O O Hf O Hf Hf Hf Hf O Hf O O O Hf O O Hf Hf O O O O O O O O O O O Hf Hf O O O O O Hf O Hf Hf O Hf Hf O O O Hf O O O O O O O Hf O O O O O O O O O Tb O O O Tb Y O Tb O O Tb Tb Y O O O Tb O", "tags": "01110011101001001010010001100110000011100011000111010000011110111111101121121222211212222111122112211222212212121121222121121112222112111112121111111111111111111111", "positions_angstrom": [[3.092, 1.121, 7.482], [0.2, 8.686, 11.395], [5.18, 6.29, 9.736], [5.551, 7.814, 10.293], [2.183, 6.984, 5.691], [3.866, 6.94, 7.731], [1.944, 1.951, 9.813], [10.2, 10.252, 11.652], [3.366, 0.438, 11.255], [9.058, 6.115, 8.4], [2.904, 9.598, 10.454], [5.565, 9.463, 7.324], [1.804, 0.98, 8.447], [0.296, 3.764, 8.788], [3.583, 2.873, 5.668], [0.832, 9.074, 6.329], [9.424, 1.499, 9.76], [8.568, 6.41, 6.89], [2.055, 10.0, 9.122], [7.041, 9.083, 7.885], [3.903, 4.361, 7.965], [10.044, 8.269, 9.928], [1.005, 6.893, 8.002], [4.42, 4.039, 6.451], [9.868, 6.897, 6.0], [5.955, 7.607, 11.84], [7.261, 0.871, 13.353], [9.535, 0.22, 5.321], [8.294, 2.97, 7.95], [1.865, 1.788, 12.884], [4.199, 8.698, 10.163], [8.001, 0.454, 5.854], [0.483, 0.132, 6.056], [3.167, 1.306, 5.877], [6.786, 10.088, 5.116], [8.024, 4.979, 6.267], [3.877, 4.225, 12.837], [9.638, 4.639, 13.094], [9.889, 3.698, 11.858], [7.524, 7.674, 7.132], [7.779, 2.079, 5.675], [0.487, 0.898, 7.503], [6.746, 8.604, 9.437], [0.294, 5.908, 10.321], [7.997, 10.326, 7.383], [5.934, 3.531, 6.657], [3.774, 6.914, 6.087], [9.343, 3.053, 9.182], [2.616, 1.892, 11.406], [1.831, 8.74, 11.33], [7.532, 3.424, 6.599], [5.095, 5.24, 12.575], [3.947, 5.738, 8.838], [5.308, 9.598, 5.727], [4.627, 8.132, 5.375], [0.841, 7.464, 6.478], [4.285, 0.281, 5.309], [7.682, 0.688, 11.758], [5.862, 0.174, 13.704], [10.327, 7.855, 12.688], [9.192, 0.97, 11.268], [4.343, 5.45, 5.623], [10.309, 6.868, 9.144], [5.689, 6.684, 13.19], [8.89, 3.836, 10.557], [2.438, 4.87, 13.376], [3.648, 3.166, 11.586], [2.651, 5.29, 9.764], [8.554, 0.196, 14.211], [1.712, 0.873, 5.244], [1.191, 4.604, 9.938], [9.705, 2.119, 12.346], [3.732, 3.075, 21.877], [6.357, 8.368, 18.447], [6.779, 1.027, 16.392], [8.932, 8.322, 23.832], [8.339, 9.951, 16.149], [10.229, 3.071, 23.46], [2.318, 8.323, 22.359], [4.981, 3.071, 23.462], [6.452, 10.071, 22.07], [6.651, 1.278, 18.356], [5.104, 6.791, 17.842], [8.981, 6.57, 21.874], [9.168, 10.06, 19.85], [8.932, 1.324, 23.832], [10.229, 6.57, 23.46], [10.23, 10.07, 23.461], [7.566, 1.321, 22.356], [1.466, 4.839, 18.139], [2.493, 8.255, 20.304], [3.768, 3.214, 19.748], [4.94, 4.941, 19.842], [8.981, 10.07, 21.874], [3.683, 8.324, 23.835], [7.829, 6.746, 15.861], [9.332, 8.217, 16.15], [3.682, 4.828, 23.836], [2.316, 4.824, 22.36], [3.805, 6.642, 19.664], [7.733, 6.758, 18.174], [0.873, 4.821, 23.882], [3.682, 1.324, 23.834], [8.932, 4.823, 23.833], [1.204, 6.573, 22.071], [5.313, 2.711, 18.567], [8.983, 3.071, 21.874], [6.126, 8.32, 23.88], [10.327, 1.119, 19.525], [6.454, 3.071, 22.071], [2.047, 4.768, 16.117], [4.98, 10.07, 23.461], [2.085, 3.241, 14.794], [10.347, 0.142, 16.384], [6.125, 1.321, 23.883], [7.061, 4.878, 16.228], [1.203, 3.071, 22.073], [1.204, 10.073, 22.072], [7.567, 4.821, 22.356], [7.75, 1.295, 20.221], [2.316, 1.322, 22.36], [9.077, 6.739, 19.682], [2.524, 6.659, 18.055], [7.566, 8.322, 22.357], [3.538, 9.889, 19.682], [2.376, 4.856, 20.117], [2.662, 3.143, 18.129], [3.732, 10.072, 21.876], [4.98, 6.57, 23.46], [6.453, 6.571, 22.069], [3.732, 6.574, 21.876], [7.941, 2.898, 18.157], [10.218, 8.486, 19.4], [0.874, 8.322, 23.884], [8.188, 4.812, 20.104], [2.894, 1.312, 20.177], [9.183, 2.903, 19.677], [10.443, 6.14, 18.401], [9.504, 5.718, 15.427], [0.874, 1.32, 23.884], [2.254, 9.911, 18.124], [6.125, 4.82, 23.882], [0.134, 2.682, 15.017], [0.092, 3.401, 18.398], [2.683, 1.577, 15.708], [5.262, 10.283, 18.559], [6.585, 4.741, 18.35], [7.122, 2.4, 13.909], [7.984, 10.048, 18.212], [1.721, 7.572, 15.499], [3.56, 6.592, 15.993], [0.811, 8.236, 17.382], [7.1, 6.575, 13.993], [8.581, 3.778, 14.935], [4.964, 8.268, 19.929], [4.154, 3.304, 14.189], [0.538, 6.369, 14.036], [0.277, 0.709, 14.152], [1.328, 1.362, 17.726], [6.787, 8.56, 16.39], [7.72, 8.349, 20.213], [0.942, 3.76, 11.311], [5.04, 1.51, 15.085], [4.572, 7.166, 14.234]]}, "structure_after_r2SCAN": {"cell_angstrom": [10.5, 10.5, 29.0], "elements": "O Si O Si O O O O O O Si O Si O O O O Si O Si O O O Si O O Si O O O O Si Si Si O O Si O Si O O O O O O O Si Si Si O Si O Si Si O Si O O O O Si O Si Si O O O O O O Si O O Hf O O Hf Hf Hf Hf O Hf O O Hf O Hf Hf Hf Hf O Hf O O O Hf O O Hf Hf O O O O O O O O O O O Hf Hf O O O O O Hf O Hf Hf O Hf Hf O O O Hf O O O O O O O Hf O O O O O O O O O Tb O O O Tb Y O Tb O O Tb Tb Y O O O Tb O", "tags": "01110011101001001010010001100110000011100011000111010000011110111111101121121222211212222111122112211222212212121121222121121112222112111112121111111111111111111111", "positions_angstrom": [[3.092, 1.121, 7.482], [0.238, 8.636, 11.299], [5.238, 6.251, 9.655], [5.581, 7.78, 10.203], [2.183, 6.984, 5.691], [3.866, 6.94, 7.731], [1.949, 1.952, 9.767], [10.401, 10.254, 11.472], [3.362, 0.341, 11.192], [9.058, 6.115, 8.4], [2.913, 9.506, 10.372], [5.565, 9.463, 7.324], [1.804, 0.98, 8.447], [0.324, 3.834, 8.771], [3.583, 2.873, 5.668], [0.832, 9.074, 6.329], [9.568, 1.518, 9.624], [8.568, 6.41, 6.89], [2.047, 9.982, 9.081], [7.041, 9.083, 7.885], [3.903, 4.361, 7.965], [10.022, 8.28, 9.854], [1.005, 6.893, 8.002], [4.42, 4.039, 6.451], [9.868, 6.897, 6.0], [5.994, 7.537, 11.721], [7.281, 0.611, 12.978], [9.535, 0.22, 5.321], [8.294, 2.97, 7.95], [1.836, 1.758, 12.693], [4.219, 8.642, 10.049], [8.001, 0.454, 5.854], [0.483, 0.132, 6.056], [3.167, 1.306, 5.877], [6.786, 10.088, 5.116], [8.024, 4.979, 6.267], [4.02, 4.062, 12.713], [9.629, 4.366, 13.171], [9.879, 3.579, 11.839], [7.524, 7.674, 7.132], [7.779, 2.079, 5.675], [0.487, 0.898, 7.503], [6.779, 8.607, 9.419], [0.297, 5.955, 10.336], [7.997, 10.326, 7.383], [5.934, 3.531, 6.657], [3.774, 6.914, 6.087], [9.384, 3.082, 9.14], [2.668, 1.82, 11.276], [1.871, 8.585, 11.22], [7.532, 3.424, 6.599], [5.252, 5.03, 12.369], [3.947, 5.738, 8.838], [5.308, 9.598, 5.727], [4.627, 8.132, 5.375], [0.841, 7.464, 6.478], [4.285, 0.281, 5.309], [7.79, 0.477, 11.407], [5.91, -0.171, 13.227], [10.27, 7.943, 12.634], [9.303, 0.89, 11.076], [4.343, 5.45, 5.623], [10.302, 6.866, 9.124], [5.866, 6.467, 12.944], [8.901, 3.799, 10.534], [2.666, 4.78, 13.306], [3.729, 3.048, 11.439], [2.661, 5.31, 9.782], [8.568, -0.046, 13.861], [1.712, 0.873, 5.244], [1.19, 4.649, 9.962], [9.715, 1.986, 12.229], [3.566, 2.768, 21.373], [6.22, 8.055, 18.006], [6.722, 0.694, 15.904], [8.766, 8.014, 23.327], [8.284, 9.535, 15.682], [10.063, 2.763, 22.955], [2.152, 8.015, 21.854], [4.815, 2.764, 22.957], [6.286, 9.764, 21.565], [6.54, 0.95, 17.843], [4.999, 6.46, 17.434], [8.815, 6.262, 21.369], [9.029, 9.775, 19.361], [8.766, 1.016, 23.327], [10.063, 6.263, 22.955], [10.064, 9.762, 22.956], [7.4, 1.013, 21.852], [1.294, 4.566, 17.669], [2.334, 7.965, 19.775], [3.594, 2.902, 19.238], [4.758, 4.616, 19.408], [8.815, 9.762, 21.37], [3.517, 8.016, 23.33], [7.594, 6.342, 15.506], [9.264, 7.778, 15.463], [3.516, 4.52, 23.331], [2.15, 4.516, 21.856], [3.674, 6.338, 19.177], [7.594, 6.43, 17.742], [0.707, 4.514, 23.377], [3.516, 1.017, 23.33], [8.766, 4.515, 23.328], [1.038, 6.265, 21.566], [5.205, 2.366, 18.166], [8.816, 2.764, 21.369], [5.96, 8.013, 23.375], [10.175, 0.825, 19.033], [6.288, 2.763, 21.566], [1.696, 4.552, 15.669], [4.814, 9.763, 22.956], [2.039, 2.953, 14.474], [10.272, -0.337, 16.066], [5.959, 1.013, 23.378], [6.679, 4.533, 15.765], [1.037, 2.764, 21.568], [1.038, 9.766, 21.567], [7.401, 4.513, 21.852], [7.6, 1.012, 19.702], [2.15, 1.015, 21.856], [8.926, 6.441, 19.224], [2.425, 6.337, 17.559], [7.4, 8.014, 21.852], [3.42, 9.597, 19.196], [2.212, 4.536, 19.633], [2.57, 2.894, 17.551], [3.566, 9.765, 21.372], [4.814, 6.263, 22.955], [6.286, 6.263, 21.565], [3.566, 6.266, 21.371], [7.862, 2.592, 17.553], [10.05, 8.201, 18.926], [0.708, 8.014, 23.379], [8.025, 4.482, 19.618], [2.726, 1.02, 19.665], [9.024, 2.605, 19.175], [10.345, 5.871, 18.044], [9.25, 5.188, 15.532], [0.708, 1.013, 23.379], [2.17, 9.652, 17.642], [5.959, 4.512, 23.377], [0.158, 2.235, 14.957], [-0.025, 3.1, 17.975], [2.603, 1.172, 15.253], [5.149, 9.967, 18.065], [6.383, 4.423, 17.922], [7.066, 2.114, 13.546], [7.868, 9.728, 17.725], [1.668, 7.386, 15.117], [3.388, 6.168, 15.43], [0.796, 7.99, 17.029], [7.37, 6.296, 13.533], [8.454, 3.232, 15.001], [4.817, 7.976, 19.482], [4.2, 3.053, 14.023], [0.049, 6.294, 14.064], [0.346, 0.337, 13.895], [1.179, 1.1, 17.242], [6.717, 8.233, 15.98], [7.563, 8.059, 19.732], [0.927, 3.782, 11.309], [4.952, 1.083, 14.625], [4.891, 6.928, 14.123]]}, "notes_on_the_results": {"known_limit": "Where our DFT code holds a lanthanide's 4f shell in the core, it uses pslibrary's PAW files with an added f projector. That projector was set by agreement with VASP, so a repeat in VASP isn't wholly independent. "}, "run_times": ["melt and quench of 2 cells with the learned potential PET-MAD, 64 runs (164 atoms): 2,499 to 4,549 s each on 4 vCPUs (AMD EPYC, Intel Xeon).", "r²SCAN relaxation in our DFT code, 127 runs (164 atoms): 147 to 1,082 s each on 16 vCPUs (AMD EPYC, Intel Xeon).", "HSE06 single point in our DFT code, 4 runs (164 atoms): 562 to 1,181 s each on 16 vCPUs (AMD EPYC, Intel Xeon)."]}